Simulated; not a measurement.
{"material": "amorphous Al₉₁Hf₉ oxide", "family": "amorphous high-κ oxides", "design": {"base": "Al", "second": "Hf", "second_percent": 9, "third": null, "third_percent": 0, "fourth": null, "fourth_percent": 0, "nitrogen": 0}, "nominal_atomic_percent": {"Al": 35.76, "Hf": 3.54, "O": 60.71}, "method": "One cell of this glass, which learned potentials quenched from the melt and DFT then relaxed. One cell's values scatter about the glass's. Springs kept the hot anions from pairing. So fast a quench leaves more disorder than a real glass has, and the composition may really crystallise or unmix. VASP then calculated the cells in r²SCAN+rVV10 at one k-point, without spin. A cell counts as relaxed if no force is over 0.15 eV/Å. A learned potential proposes how the ions follow a strain or a field, and directions in which it slides are pinned. That can leave one cell's modulus a fifth too high. The moduli are Voigt's averages, an upper bound. Neighbours are counted within 1.32 times the cation's usual distance to its three nearest anions, and their means are over the cations. The mean bond length averages each kind of bond's median. The formation energy is from the elements' crystals and molecules, whose runs had their own cutoff and k-meshes, with no correction. The electrons' responses are plain r²SCAN's. The spectrum is of independent electrons on a finer mesh, with the empty bands raised by HSE06's shift. Tauc's line is fitted where α is 30,000 to 200,000 per cm, and no gap is given where it ends well below the cells' lowest transitions. The index is at 633 nm, from ε∞ in a finite field, with that spectrum's dispersion.", "check_against_measurements": {"summary": "Against measurements on dense films and bulk glasses of oxides and oxynitrides, this method's mean error, and its root-mean-square error in a change, were: density 1% low and 5% (45 cases); Young's modulus 18% low and 21% (29 cases); index 1% high and 3% (34 cases); dielectric constant κ 3% low and 37% (76 cases); Tauc gap 13% low and 23% (31 cases, and 1 with no value). Over amorphous materials of all sorts, they were 1% high and 2% for 50 bond lengths, and 1% high and 13% for 53 coordination numbers. No formation energy or thermal conductivity was compared.", "properties": {"density": {"bar": "met", "least_change_taken_as_resolved": "12%"}, "Young's modulus": {"bar": "missed, with an error in a change of 21% (23% among films), against a bar of 11% and 64% for predicting no change", "least_change_taken_as_resolved": "26%"}, "refractive index": {"bar": "missed, with an error in a change of 4.1% among films, against a bar of 3.5% and 19% for predicting no change", "least_change_taken_as_resolved": "7%"}, "dielectric constant κ": {"bar": "missed, with an error in a change of 37% (45% among films), against a bar of 15% and 90% for predicting no change", "least_change_taken_as_resolved": "57%"}, "Tauc gap": {"bar": "missed, with an error in a change of 23%, against a bar of 9% and 39% for predicting no change", "least_change_taken_as_resolved": "26%"}, "mean bond length": {"bar": "missed, with an error in a change of 2.7% among films, against a bar of 2% and 22% for predicting no change", "least_change_taken_as_resolved": "4%"}, "mean coordination number": {"bar": "missed, with an error in a change of 13% (15% among films), against a bar of 10% and 69% for predicting no change", "least_change_taken_as_resolved": "17%"}}}, "atoms_in_the_cell": {"Al": 36, "Hf": 4, "O": 62}, "density_g_per_cm3": 4.01, "youngs_modulus_gpa": 159.192, "mean_coordination": 4.775, "mean_bond_length_angstrom": 1.844, "formation_energy_ev_per_atom": -3.281, "static_dielectric_constant": 9.525, "refractive_index": 1.73, "tauc_gap_ev": 6.037, "bulk_modulus_gpa": 125.925, "shear_modulus_gpa": 61.736, "electronic_dielectric_constant": 2.943, "hse06_gap_between_levels_at_gamma_ev": 5.416, "failures": [], "structure_from_the_learned_potential": {"cubic_cell_side_angstrom": 10.371, "positions_angstrom": {"Al": [[5.681, 7.972, 1.212], [0.572, 0.903, 6.432], [7.218, 3.878, 2.426], [1.385, 7.934, 2.573], [4.233, 5.844, 0.616], [6.699, 1.518, 1.056], [5.6, 5.855, 3.334], [2.426, 2.812, 5.182], [3.413, 10.14, 1.705], [8.274, 9.652, 1.924], [3.338, 0.206, 7.864], [8.094, 4.916, 4.957], [6.463, 4.628, 7.47], [4.59, 3.183, 9.675], [0.027, 8.326, 7.623], [6.302, 1.546, 7.149], [8.808, 6.037, 8.695], [9.249, 3.361, 0.181], [9.124, 1.815, 3.577], [2.558, 8.149, 9.918], [7.476, 9.094, 7.29], [8.832, 3.021, 7.896], [9.941, 8.256, 10.324], [1.447, 2.389, 1.432], [2.48, 9.688, 4.873], [1.319, 2.657, 8.626], [4.952, 3.769, 4.996], [4.443, 8.184, 6.225], [0.38, 5.119, 6.521], [2.777, 6.342, 4.72], [5.752, 7.165, 8.548], [7.293, 8.301, 4.646], [9.855, 9.349, 4.788], [8.533, 0.22, 9.403], [5.406, 10.253, 9.61], [3.999, 3.003, 2.253]], "Hf": [[3.098, 5.035, 7.806], [0.558, 4.548, 3.077], [8.655, 6.606, 2.115], [5.246, 0.723, 4.018]], "O": [[2.262, 3.812, 2.167], [6.32, 9.532, 3.83], [9.038, 4.469, 6.411], [0.169, 2.39, 2.666], [5.062, 4.526, 8.543], [2.907, 1.437, 1.406], [10.01, 6.614, 7.477], [4.347, 6.893, 7.463], [0.066, 7.546, 1.538], [1.92, 1.135, 5.294], [1.833, 1.041, 7.955], [4.644, 6.796, 2.138], [6.999, 5.524, 1.917], [6.175, 8.428, 6.136], [3.531, 10.198, 3.478], [4.946, 0.887, 8.028], [7.604, 0.461, 7.531], [6.418, 4.591, 5.732], [2.394, 8.723, 1.295], [5.478, 6.853, 10.221], [8.826, 8.709, 3.421], [7.63, 3.012, 0.998], [9.617, 4.704, 1.506], [9.426, 5.762, 3.924], [3.748, 2.647, 4.019], [9.003, 4.36, 9.089], [1.965, 6.042, 6.26], [8.005, 0.925, 2.494], [9.454, 9.839, 0.551], [7.338, 8.171, 1.598], [8.84, 6.891, 10.196], [0.966, 8.313, 9.181], [1.055, 3.947, 4.985], [7.15, 6.182, 8.0], [7.035, 6.59, 4.177], [5.445, 1.725, 2.339], [4.915, 9.543, 0.97], [6.223, 8.842, 8.642], [2.985, 3.249, 9.041], [0.633, 2.747, 10.314], [0.628, 9.434, 6.382], [10.27, 2.239, 7.31], [7.067, 3.014, 7.726], [3.353, 7.97, 4.846], [3.569, 9.434, 9.204], [5.653, 4.017, 3.259], [9.646, 0.775, 4.927], [4.269, 5.481, 4.527], [5.761, 1.942, 5.52], [3.576, 3.668, 6.312], [4.489, 4.108, 0.843], [2.933, 6.388, 9.9], [8.587, 8.621, 5.893], [8.239, 3.404, 3.831], [5.355, 1.736, 10.223], [7.097, 0.084, 0.089], [1.07, 9.069, 3.893], [1.729, 6.327, 3.288], [3.602, 9.769, 6.335], [8.996, 9.035, 8.497], [8.851, 1.922, 9.407], [1.191, 4.331, 7.893]]}}, "structure_relaxed_by_dft": {"cubic_cell_side_angstrom": 10.35, "positions_angstrom": {"Al": [[5.661, 7.956, 1.213], [0.569, 0.898, 6.42], [7.189, 3.867, 2.418], [1.39, 7.909, 2.56], [4.216, 5.82, 0.615], [6.69, 1.516, 1.05], [5.584, 5.844, 3.327], [2.424, 2.805, 5.182], [3.404, 10.118, 1.69], [8.252, 9.639, 1.904], [3.336, 0.207, 7.838], [8.077, 4.912, 4.956], [6.448, 4.621, 7.459], [4.583, 3.171, 9.654], [0.028, 8.302, 7.599], [6.295, 1.545, 7.134], [8.783, 6.025, 8.68], [9.232, 3.358, 0.185], [9.099, 1.812, 3.575], [2.558, 8.121, 9.884], [7.466, 9.072, 7.278], [8.813, 3.016, 7.882], [9.926, 8.232, 10.299], [1.446, 2.382, 1.432], [2.476, 9.677, 4.851], [1.314, 2.651, 8.613], [4.94, 3.764, 4.997], [4.437, 8.177, 6.198], [0.373, 5.104, 6.507], [2.766, 6.327, 4.717], [5.735, 7.156, 8.53], [7.285, 8.285, 4.635], [9.839, 9.328, 4.77], [8.528, 0.216, 9.39], [5.404, 10.231, 9.59], [3.997, 3.002, 2.255]], "Hf": [[3.079, 5.039, 7.816], [0.551, 4.54, 3.075], [8.63, 6.6, 2.116], [5.23, 0.733, 4.012]], "O": [[2.266, 3.8, 2.174], [6.295, 9.508, 3.829], [9.015, 4.451, 6.404], [0.165, 2.384, 2.665], [5.049, 4.523, 8.531], [2.899, 1.427, 1.381], [9.972, 6.596, 7.456], [4.334, 6.891, 7.442], [0.062, 7.525, 1.538], [1.911, 1.128, 5.277], [1.828, 1.035, 7.94], [4.624, 6.781, 2.135], [6.971, 5.516, 1.917], [6.173, 8.401, 6.127], [3.521, 10.179, 3.456], [4.941, 0.882, 8.009], [7.594, 0.459, 7.516], [6.406, 4.588, 5.723], [2.398, 8.689, 1.28], [5.449, 6.844, 10.2], [8.799, 8.694, 3.413], [7.614, 3.013, 0.99], [9.596, 4.698, 1.506], [9.414, 5.756, 3.935], [3.742, 2.63, 4.017], [8.978, 4.354, 9.075], [1.952, 6.035, 6.258], [7.985, 0.928, 2.49], [9.453, 9.817, 0.551], [7.316, 8.157, 1.593], [8.813, 6.88, 10.178], [0.967, 8.279, 9.155], [1.053, 3.94, 4.983], [7.131, 6.173, 7.987], [7.029, 6.575, 4.165], [5.436, 1.72, 2.327], [4.907, 9.526, 0.961], [6.217, 8.828, 8.629], [2.98, 3.242, 9.022], [0.633, 2.757, 10.3], [0.639, 9.408, 6.361], [10.247, 2.237, 7.291], [7.05, 3.009, 7.717], [3.329, 7.96, 4.837], [3.564, 9.402, 9.165], [5.63, 4.007, 3.256], [9.624, 0.771, 4.919], [4.26, 5.476, 4.525], [5.76, 1.951, 5.509], [3.57, 3.661, 6.303], [4.488, 4.092, 0.843], [2.92, 6.352, 9.862], [8.581, 8.602, 5.883], [8.219, 3.402, 3.822], [5.352, 1.725, 10.194], [7.099, 0.074, 0.103], [1.066, 9.05, 3.872], [1.726, 6.31, 3.281], [3.62, 9.776, 6.297], [8.986, 9.014, 8.482], [8.838, 1.915, 9.39], [1.181, 4.32, 7.882]]}}, "run_times": ["melt and quench on the learned potential PET-MAD-S 1.6 (with VASP's single points, to correct its pressure), 6 runs (99 to 102 atoms): 2,658 to 6,826 s each on 4 vCPUs (AMD EPYC, Intel Xeon).", "r²SCAN+rVV10 relaxation in VASP, 6 runs (99 to 102 atoms): 201 to 434 s each on 16 vCPUs (AMD EPYC, Intel Xeon).", "r²SCAN response to a field in VASP, 4 runs (99 to 102 atoms): 814 to 1,072 s each on 16 vCPUs (AMD EPYC, Intel Xeon).", "r²SCAN+rVV10 force constants in VASP, 4 runs (99 to 102 atoms): 461 to 844 s each on 16 vCPUs (AMD EPYC).", "r²SCAN+rVV10 elastic constants in VASP, 6 runs (99 to 102 atoms): 643 to 1,066 s each on 16 vCPUs (AMD EPYC, Intel Xeon).", "HSE06 levels in VASP, 4 runs (99 to 102 atoms): 108 to 242 s each on 16 vCPUs (AMD EPYC, Intel Xeon).", "r²SCAN optical spectrum in VASP, 4 runs (99 to 102 atoms): 299 to 626 s each on 16 vCPUs (AMD EPYC, Intel Xeon)."]}